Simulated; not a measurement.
{"formula": "TlYP2Se6", "space_group": "P2_1", "property": "Bader charges", "method": {"name": "r²SCAN+rVV10, with Bader's analysis of the density", "program": "our DFT code", "known_error": "In our tests on over 100 crystals, our DFT code's and VASP's mean charges of an element differed by 0.01 e in the median, and by about 0.3 e at most, in perchlorates, where our DFT code's match a calculation with all the electrons."}, "notes": ["Sites are numbered by element in the order of the structure's list, and are given only where an element's atoms differ by 0.05 e or more.", "A Bader charge is not an oxidation state: in a salt it's usually smaller, and in an alloy it also counts how the atoms share the space.", "Our own script averages the atoms' charges, and gives any maximum of the density on a bond between two like atoms of a non-metal or metalloid to those atoms.", "The values leave out spin–orbit coupling.", "The remaining notes are on the crystal's structure and ground state.", "The gap in r²SCAN+rVV10 is typically 20 to 30% too narrow, by our tests."], "values": {"mean_charges_e": {"Tl": 0.6, "Y": 1.96, "P": 0.42, "Se": -0.57}, "charges_of_unlike_sites_e": {"P1": 0.38, "P2": 0.45, "Se1": -0.5, "Se2": -0.53, "Se3": -0.63, "Se4": -0.44, "Se5": -0.65, "Se6": -0.65}, "mean_basin_volumes_Å3": {"Tl": 29.6, "Y": 15.6, "P": 14.7, "Se": 30.8}}, "structure": {"cell": {"a": 6.766, "b": 7.538, "c": 10.162, "beta": 90.85}, "sites": [["Tl", "2a", 0.1825, 0, 0.4913], ["Y", "2a", 0.2856, 0.7774, 0.9981], ["P", "2a", 0.1868, 0.2864, 0.8225], ["P", "2a", 0.3127, 0.5063, 0.7013], ["Se", "2a", 0.0912, 0.6911, 0.2602], ["Se", "2a", 0.0998, 0.7179, 0.7297], ["Se", "2a", 0.1285, 0.4113, 0.0163], ["Se", "2a", 0.3519, 0.411, 0.5057], ["Se", "2a", 0.4252, 0.0858, 0.8279], ["Se", "2a", 0.4269, 0.0874, 0.1749]], "relaxed_in": "r²SCAN+rVV10", "starting_structure": "a calculated one from the Materials Project"}, "ground_state": {"method": "r²SCAN+rVV10", "program": "our DFT code", "energy_above_hull_meV_per_atom": 0, "magnetic_order": "none"}, "run_times": {"this_property": ["Our DFT code, r²SCAN+rVV10 single point with Bader charges (20 atoms, 72 k-points): 37 s on 16 vCPUs (AMD EPYC)."]}}